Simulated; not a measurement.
{"step": "CH3N* → CH2N* + H*", "face": "β-Mo₂N(001)", "about": "Part of a network of reactions for the thermal atomic layer deposition of Mo2N on itself. The slab was cut from the crystal at rev-vdW-DF2's lattice (a = 4.244, c = 7.987 Å), and is 10.3 Å thick, with its lowest 67% of atoms held and Mo and N outermost. In rev-vdW-DF2 it had the lowest surface energy of 12 endings with the film's own formula, of 8 low-index faces that aren't polar, each in its smallest cell. In rev-vdW-DF2's tests of this slab with Cl, CO and an adatom, a finer k-mesh than the energies' moved an energy of adsorption by up to 0.03 eV (1.3%), a wider cell (where the site was the same) by 0.01 eV (0.4%), and more held layers by 0.01 eV (0.6%), where the percentages are of those energies' mean size. In rev-vdW-DF2 3.5% of the bulk crystal's phonon modes are imaginary, down to 125i cm⁻¹, so it may distort, though this slab didn't. By that functional's static energies this ending would take up more N wherever the film is stable, so a lone fragment here binds to a face that would probably be partly covered. Vibrations are taken on a rigid slab, so by the reduced mass the stretch of a bond to one of its N, other than H's, can be a quarter or more too low. The film is taken to be this form of the crystal, though it may grow in another, or be amorphous.", "method": "Plane-wave PAW DFT in our DFT code. rev-vdW-DF2 made the structures and vibrations, from starts that learned potentials proposed, and r²SCAN+rVV10, optB88-vdW and RPBE are single points on those structures. optB88-vdW is close kin to rev-vdW-DF2, so their agreement shows little, and RPBE has no dispersion, so it binds large fragments too weakly. A star marks what is adsorbed. Each fragment is alone in its cell on a clean face, where a film that grows is crowded and rough. Energies are electronic, with no zero-point energy unless they say so. The slab is Mo72N36, with its lowest 72 atoms held, in a cell of 1.08 nm² by 27.5 Å, with a dipole correction. Its k-mesh is 2×2 shifted for structures and 3×3 shifted for energies, which are extrapolated from a Gaussian smearing of 0.2 eV. Each energy had a search for lower electronic states. rev-vdW-DF2's also tested for a magnet, and the other methods have spin only where it found one. Wavenumbers are with the slab held still, so by the reduced mass the stretch of a bond to one of its atoms is too low, by up to about half where that atom is much the lighter. Reactants and products are each at their lowest found, and apart, from runs that aren't among those timed here. Atoms count as bonded within 1.22 times the sum of their covalent radii plus 0.1 Å, and hollows of different stacking aren't told apart.", "search": "The learned potential PET-MAD began 18 scans and 40 guesses with the bonds half made, and refined the lowest, which it also tried at 24 other places. Another learned potential climbed from 32 copies of the lowest tops. DFT tried 2 of the lowest paths, and a lower one may exist. Moves between sites and conformers are taken to be faster than the step. One calculator jumped between all these structures, which is the likely cause of any warning on its trajectory's energy.", "known_errors": ["Against 15 barriers of small molecules on Ru, Rh, Ir and NiAl, derived from measurements (three are those of functionals that match molecular beams, one of them RPBE), the mean absolute error was 0.41 eV (46% of the mean size) in rev-vdW-DF2, 0.50 (55%) in r²SCAN+rVV10, 0.35 (39%) in optB88-vdW and 0.16 (18%) in RPBE. On average rev-vdW-DF2 put the 7 from the gas 0.56 eV (77%) too low, the 5 splittings on the surface 0.29 eV (31%) too low and the 3 recombinations 0.28 eV (22%) too high. In rev-vdW-DF2, 29 differences between them of over 0.2 eV (0.87 on average) were 58% off, and 86% had the right sign. So rev-vdW-DF2 missed our pass mark (0.2 eV and 25%, with differences under 50% off and 85% right in sign). RPBE met it. Trends between faces are barely tested. No measured case had a halogen, a precursor or a large ligand, or was on Mo or a silicide.", "A random 162 steps were searched again on PET-MAD alone, about three times as hard and from another seed. In rev-vdW-DF2 its top was over 0.1 eV lower (about 14% of a typical barrier) in 24, and that much higher in 11. Only 10 of the lower ones were converged saddles that lead to the products, and those were at most 0.5 eV lower.", "As a test of the program alone, VASP made r²SCAN+rVV10 single points on the same structures for 1099 steps of smaller fragments without spin. Its barriers differed from our DFT code's by a mean 0.004 eV (0.6% of their mean size), and by at most 0.03."], "outcome": "The top is a saddle that was converged on DFT's forces, with a negative curvature along its mode. DFT relaxations from its two sides gave the structures before and after it. Those could stop at 0.05 eV/Å, so either may be a shelf and no true minimum.", "top_above_the_reactants_eV": {"rev-vdW-DF2": 0.46, "r²SCAN+rVV10": 0.39, "optB88-vdW": 0.53, "RPBE": 0.6, "range": "0.21 eV, 42% of their mean size (0.14 eV without RPBE)"}, "reaction_energy_eV": {"rev-vdW-DF2": -0.19, "r²SCAN+rVV10": -0.25, "optB88-vdW": -0.1, "RPBE": 0.0, "range": "0.25 eV, 185% of their mean size (0.15 eV without RPBE)", "signs": "too near zero to tell"}, "rates": {"about": "By transition-state theory, at kT/h over the highest in free energy of the top and the two sides, with no tunnelling, diffusion or count of equivalent paths. Where two fragments meet, a constant is per site, and is to be multiplied by both coverages. The adsorbate's atoms vibrate harmonically on a rigid slab, with imaginary modes and those under 50 cm⁻¹ raised to that, which understates the entropy of what is loosely bound.", "°C": [200, 300, 400], "forward": {"rev-vdW-DF2_zero_point_change_to_the_top_eV": -0.12, "rev-vdW-DF2_prefactor_over_the_top_at_300_°C_per_s": "6.7e+11", "log10_rate_constant_per_s": {"rev-vdW-DF2": [8.2, 8.8, 9.3], "r²SCAN+rVV10": [8.9, 9.4, 9.8], "optB88-vdW": [7.5, 8.2, 8.8], "RPBE": [6.7, 7.6, 8.2], "range": [2.2, 1.8, 1.6], "range_without_RPBE": [1.4, 1.2, 1.0]}}, "backward": {"rev-vdW-DF2_zero_point_change_to_the_top_eV": 0.05, "rev-vdW-DF2_prefactor_over_the_top_at_300_°C_per_s": "7.8e+12", "log10_rate_constant_per_s": {"rev-vdW-DF2": [5.4, 6.7, 7.7], "r²SCAN+rVV10": [5.5, 6.8, 7.7], "optB88-vdW": [5.8, 7.0, 7.9], "RPBE": [6.0, 7.2, 8.1], "range": [0.6, 0.5, 0.4], "range_without_RPBE": [0.4, 0.3, 0.2]}}}, "in_rev-vdW-DF2": {"apart": {"CH3N*": "N to 4 Mo", "CH2N*": "C to 1 Mo; N to 4 Mo", "H*": "H to 4 Mo"}, "along_the_path": {"before": {"eV_against_the_top_on_the_structures_mesh": -0.47, "parting_C1–H2_Å": 1.1, "bonded": "N to 4 Mo"}, "top": {"eV_against_the_top_on_the_structures_mesh": 0.0, "parting_C1–H2_Å": 1.65, "bonded": "C to 1 Mo; H to 1 Mo; N to 3 Mo"}, "after": {"eV_against_the_top_on_the_structures_mesh": -0.68, "parting_C1–H2_Å": 3.38, "bonded": "C to 1 Mo; H to 3 Mo; N to 4 Mo"}}, "at_the_top": {"bonds_to_the_slab_Å": {"C1–Mo(s)": [2.29], "H2–Mo(s)": [1.77], "N5–Mo(s)": [2.14, 2.24, 2.25]}, "own_bonds_Å": {"C1–H3": 1.1, "C1–H4": 1.1, "C1–N5": 1.4}, "bader_charge_e": -1.03, "bader_charges_e": {"C1": 0.28, "H2": -0.17, "H3": 0.04, "H4": 0.04, "N5": -1.21}, "work_function_eV": {"clean": 4.15, "with_it": 3.87}, "d_band_centre_of_the_bonded_atoms_when_clean_eV": -0.32, "largest_move_of_a_slab_atom_Å": 0.21, "wavenumbers_cm-1": "800i 205 215 379 385 485 520 909 1037 1127 1129 1434 1699 2954 3030", "structure_Å": "C1 0.00 0.00 1.89; H2 1.13 1.10 1.42; H3 -0.57 0.73 2.48; H4 0.72 -0.58 2.48; N5 -0.68 -0.67 0.87; Mo(s) 0.63 0.63 -0.21; Mo(s) -2.27 0.46 -0.24; Mo(s) 0.44 -2.27 -0.24"}}, "run_times": ["a search for a fragment's poses with the learned potential PET-MAD (113 atoms): 194 s on 16 vCPUs (AMD EPYC).", "a search for a step's saddles with the learned potential PET-MAD (113 atoms): 1,179 s on 16 vCPUs (Intel Xeon).", "rev-vdW-DF2 search for a saddle and its ends in our DFT code, with the learned potential PET-MAD choosing the steps (113 atoms): 3,432 s on 16 vCPUs (Intel Xeon).", "rev-vdW-DF2 relaxation of a slab in our DFT code (108 atoms): 56 s on 16 vCPUs (AMD EPYC).", "rev-vdW-DF2 single point on a slab in our DFT code, with a search for lower electronic states, 3 runs (108 to 113 atoms): 31 to 1,487 s each on 16 vCPUs (AMD EPYC, Intel Xeon).", "r²SCAN+rVV10 single point on a slab in our DFT code, with a search for lower electronic states, 2 runs (108 to 113 atoms): 227 to 440 s each on 16 vCPUs (AMD EPYC, Intel Xeon).", "optB88-vdW single point on a slab in our DFT code, with a search for lower electronic states, 2 runs (108 to 113 atoms): 95 to 231 s each on 16 vCPUs (Intel Xeon).", "RPBE single point on a slab in our DFT code, with a search for lower electronic states, 2 runs (108 to 113 atoms): 122 to 223 s each on 16 vCPUs (Intel Xeon).", "searches for saddles and their ends with a learned potential, and not DFT (113 atoms): 22 s on one shared H100.", "rev-vdW-DF2 force constants of an adsorbate by finite differences in our DFT code (113 atoms): 713 s on 16 vCPUs (AMD EPYC)."]}